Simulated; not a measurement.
{"series": "Loss of NH2 from M(NH2)2 as a radical, in the gas", "what_changes": "the central atom, M", "about": "These values are gathered from the members' own records, and the series may have further members that aren't given here. A pair of members is compared in the methods that have both. The methods disagree on it if two put it in opposite orders, each by more than any stated margin, and it's otherwise too close to tell if one is within that margin. Signs are counted likewise. A percentage is null where the mean size is within the margin. Agreement between methods doesn't show that they're right.", "quantities": [{"quantity": "the reaction's enthalpy at 298 K, in kJ/mol", "methods_and_checks": ["Single points, in Gaussian bases, on PBE0-D3(BJ) structures, with shared vibrational and spin–orbit terms. CCSD(T) is in a triple-zeta basis, with MP2's correction to quadruple zeta. A member may never have been made. The check that follows covers only the members that are marked as within it. On 36 measured main-group bond enthalpies (nearly all to H, halogens or alkyls, and none of them to Ga or In), ωB97M-V is off by a mean of 10 kJ/mol (3.1%), and passes the marks that were set beforehand."], "members": [{"member": "Be(NH2)2", "ωB97M-V": 500.5, "PBE0-D3(BJ)": 470.7, "r²SCAN-D4": 460.5, "ωB97M(2)": 484.9, "CCSD(T)": 487.5}, {"member": "Mg(NH2)2", "ωB97M-V": 359.8, "PBE0-D3(BJ)": 331.8, "r²SCAN-D4": 328.0, "ωB97M(2)": 344.4, "CCSD(T)": 352.3}, {"member": "Ca(NH2)2", "ωB97M-V": 329.1, "PBE0-D3(BJ)": 305.5, "r²SCAN-D4": 307.5, "ωB97M(2)": 311.9, "CCSD(T)": 318.9}, {"member": "Sr(NH2)2", "ωB97M-V": 311.9, "PBE0-D3(BJ)": 290.1, "r²SCAN-D4": 290.3, "ωB97M(2)": 297.9, "CCSD(T)": 303.1}, {"member": "Zn(NH2)2", "ωB97M-V": 358.1, "PBE0-D3(BJ)": 342.8, "r²SCAN-D4": 338.0, "ωB97M(2)": 363.2, "CCSD(T)": 367.4}, {"member": "Cd(NH2)2", "ωB97M-V": 295.3, "PBE0-D3(BJ)": 276.7, "r²SCAN-D4": 267.4, "ωB97M(2)": 294.2, "CCSD(T)": 289.7}, {"member": "Ge(NH2)2", "ωB97M-V": 354.2, "PBE0-D3(BJ)": 345.5, "r²SCAN-D4": 340.0, "ωB97M(2)": 360.6, "CCSD(T)": 350.3}, {"member": "Sn(NH2)2", "ωB97M-V": 317.3, "PBE0-D3(BJ)": 307.7, "r²SCAN-D4": 303.2, "ωB97M(2)": 322.0, "CCSD(T)": 313.1}, {"member": "Pb(NH2)2", "ωB97M-V": 254.5, "PBE0-D3(BJ)": 247.8, "r²SCAN-D4": 243.3, "ωB97M(2)": 259.6, "CCSD(T)": 252.9}, {"member": "S(NH2)2", "ωB97M-V": 254.6, "PBE0-D3(BJ)": 247.7, "r²SCAN-D4": 233.5, "ωB97M(2)": 256.3, "CCSD(T)": 246.8}, {"member": "Se(NH2)2", "ωB97M-V": 231.2, "PBE0-D3(BJ)": 228.3, "r²SCAN-D4": 216.9, "ωB97M(2)": 238.7, "CCSD(T)": 230.5}, {"member": "Te(NH2)2", "ωB97M-V": 229.8, "PBE0-D3(BJ)": 226.3, "r²SCAN-D4": 215.4, "ωB97M(2)": 237.5, "CCSD(T)": 230.8}], "agreement": {"margin": 4.0, "all methods": {"on_each_member's_sign": {"agree": 12, "disagree": 0}, "on_each_pair's_order": {"agree": 59, "disagree": 2, "too_close_to_tell": 5}}, "PBE0-D3(BJ) against ωB97M-V": {"on_each_member's_sign": {"agree": 12, "disagree": 0}, "on_each_pair's_order": {"agree": 60, "disagree": 1, "too_close_to_tell": 5}, "mean_difference": -14.6, "mean_absolute_difference_as_percent_of_the_mean_size": 4.6, "mean_absolute_difference_in_changes_between_members_as_percent_of_their_mean_size": 13.6}, "r²SCAN-D4 against ωB97M-V": {"on_each_member's_sign": {"agree": 12, "disagree": 0}, "on_each_pair's_order": {"agree": 61, "disagree": 1, "too_close_to_tell": 4}, "mean_difference": -21.0, "mean_absolute_difference_as_percent_of_the_mean_size": 6.6, "mean_absolute_difference_in_changes_between_members_as_percent_of_their_mean_size": 11.5}, "ωB97M(2) against ωB97M-V": {"on_each_member's_sign": {"agree": 12, "disagree": 0}, "on_each_pair's_order": {"agree": 59, "disagree": 2, "too_close_to_tell": 5}, "mean_difference": -2.09, "mean_absolute_difference_as_percent_of_the_mean_size": 2.7, "mean_absolute_difference_in_changes_between_members_as_percent_of_their_mean_size": 13.8}, "CCSD(T) against ωB97M-V": {"on_each_member's_sign": {"agree": 12, "disagree": 0}, "on_each_pair's_order": {"agree": 61, "disagree": 0, "too_close_to_tell": 5}, "mean_difference": -4.42, "mean_absolute_difference_as_percent_of_the_mean_size": 1.9, "mean_absolute_difference_in_changes_between_members_as_percent_of_their_mean_size": 8.2}}}, {"quantity": "the length of the bond that breaks, in Å", "methods_and_checks": ["Relaxed in PBE0-D3(BJ), in the DFT code. On 33 measured gas-phase bond lengths, PBE0-D3(BJ) is off by a mean of 0.009 Å (0.5%), and passes the marks that were set beforehand."], "members": [{"member": "Be(NH2)2", "PBE0-D3(BJ)": 1.507}, {"member": "Mg(NH2)2", "PBE0-D3(BJ)": 1.887}, {"member": "Ca(NH2)2", "PBE0-D3(BJ)": 2.156}, {"member": "Sr(NH2)2", "PBE0-D3(BJ)": 2.286}, {"member": "Zn(NH2)2", "PBE0-D3(BJ)": 1.799}, {"member": "Cd(NH2)2", "PBE0-D3(BJ)": 2.005}, {"member": "Ge(NH2)2", "PBE0-D3(BJ)": 1.824}, {"member": "Sn(NH2)2", "PBE0-D3(BJ)": 2.021}, {"member": "Pb(NH2)2", "PBE0-D3(BJ)": 2.12}, {"member": "S(NH2)2", "PBE0-D3(BJ)": 1.672}, {"member": "Se(NH2)2", "PBE0-D3(BJ)": 1.83}, {"member": "Te(NH2)2", "PBE0-D3(BJ)": 2.007}]}]}